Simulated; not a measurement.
{"formula": "GdNbO4", "space_group": "I4_1/a", "property": "relaxed structure and formation energy", "method": {"name": "r²SCAN", "program": "dft", "known_error": "On oxides and halides in our tests, it missed measured formation enthalpies by 0.07 eV per atom and volumes by 1% on average. Its competing phases and elements may have used one too. Put on one zero, their energies agreed within 0.13 meV per atom in nine of ten, but about one magnetic run in fifty ended in another state."}, "notes": ["A learned potential took the relaxation's first steps, and DFT finished it. No distortion of lower symmetry was looked for, except any that an order of spins or orbitals brings, so the crystal may be unstable against one.", "The hull is built from a list of measured and predicted phases of these elements, in the same method. Most of those were relaxed by a learned potential and then loosely by DFT, which in a few left the potential's cell as it was.", "In our tests the cohesive energies of 22 transition metals missed by 0.4 eV per atom on average, and a compound carries its elements' errors in proportion.", "The formation energy is relative to ferromagnetic hcp Gd, bcc Nb and O₂ molecules.", "In a wide-gap oxide of Ti, V, Nb, Ta, Mo or W, the gap in r²SCAN is typically 0 to 15% below the measured edge of absorption, by our tests.", "r²SCAN can choose the wrong magnetic order, or give one to a crystal that really has none."], "caution": "Some of these results are doubtful; see the notes after them.", "values": {"formation_energy_eV_per_atom": -3.41, "energy_above_hull_meV_per_atom": 0, "cohesive_energy_eV_per_atom": 7.05, "band_gap_eV": 4.41, "gap_is_direct": false, "least_direct_gap_eV": 4.55, "density_g_per_cm3": 6.8, "volume_Å3_per_atom": 12.79, "magnetic_order": "antiferromagnetic", "kind_of_order_is_decided_in_this_method": true, "net_moment_μB_per_formula_unit": 0.0, "dimensions_of_bonding": 3, "is_polar": false, "nearest_neighbours_Å": {"Nb–O": 1.87, "Gd–O": 2.38}, "neighbours": {"Gd": "8 O (4 at 2.38 and 4 at 2.41 Å) [GdO₈ triangular dodecahedron]", "Nb": "4 O at 1.87 Å [NbO₄ tetrahedron, angles 106 to 116°]", "O": "1 Nb at 1.87 Å and 2 Gd at 2.38 and 2.41 Å"}, "shortest_distances_of_other_pairs_Å": {"Gd–Nb": 3.71, "Gd–Gd": 3.83, "Nb–Nb": 3.83}, "lowest_mixture_of_other_formulas": [{"formula": "Gd3NbO7", "space_group": "C222_1", "share_of_atoms": 0.611, "formation_energy_eV_per_atom": -3.56, "structure_is_from": "the Materials Project"}, {"formula": "Nb2O5", "space_group": "C2/c", "share_of_atoms": 0.389, "formation_energy_eV_per_atom": -2.889, "structure_is_from": "the Materials Project"}], "energy_above_that_mixture_meV_per_atom": -110}, "measured": ["Measured on GdNbO4 (monoclinic fergusonite, C2/c): band gap 4.93 eV (powder, UV-vis diffuse reflectance)."], "structure": {"origin_choice": 2, "cell": {"a": 5.25, "c": 11.139}, "sites": [["Gd", "4a", 0, 0.25, 0.125], ["Nb", "4b", 0, 0.25, 0.625], ["O", "16f", 0.1732, -0.0018, 0.2863]], "relaxed_in": "r²SCAN", "before_relaxation": {"source": "a calculated one from the Open Quantum Materials Database", "space_group": "I4_1/a", "origin_choice": 2, "cell": {"a": 5.237, "c": 11.073}, "sites": [["Gd", "4a", 0, 0.25, 0.125], ["Nb", "4b", 0, 0.25, 0.625], ["O", "16f", 0.1779, 0.0005, 0.2846]]}}, "notes_on_the_results": {"notes": ["The lowest orders that were compared lie within 1 meV per magnetic atom of each other, so in this method the crystal would order only below about 10 K, if at all, unless other pairs of spins couple more strongly.", "In a separate calculation of its elastic constants at 0 K, a strain lowered the structure's energy, so it came out mechanically unstable. These values are for it undistorted.", "Another structure of this formula, one from the Materials Project in space group C2/c, lies 3 meV per atom below the crystal, which counts as a tie, and has nearly the same volume.", "The relaxed crystal is itself among the listed phases, one built by analogy with a form of YNbO₄.", "The band gap is indirect, from the zone-boundary point k = (0, 0, 1) to a point near k = (0.54, 0.42, 0.02). The least direct gap lies at the zone-boundary point k = (0, 0, 1). Here k is in the reciprocal axes of the conventional cell."]}, "run_times": {"relaxation_and_ground_state": ["The learned potential PET-OMat, first guess at the structure, which DFT may not use (12 atoms): 9 s on 4 vCPUs (Intel Xeon).", "r²SCAN single point, 8 runs (12 atoms, spin-polarised): from 8 s (75 k-points, light settings) to 18 s (245 k-points) on 4 vCPUs (AMD EPYC), summing to 90 s.", "r²SCAN single point, 4 runs (24 atoms, spin-polarised, light settings): from 8 s to 15 s (both of those: 36 k-points) on 16 vCPUs, summing to 49 s.", "r²SCAN relaxation (12 atoms, 75 k-points, spin-polarised, 5 steps): 5 s on 16 vCPUs (AMD EPYC).", "r²SCAN single point with band energies, 3 runs (12 atoms, 245 k-points, spin-polarised): from 9 s (bands at 18 k-points) to 16 s (bands at 82 k-points) on 16 vCPUs (AMD EPYC), summing to 35 s.", "Together these used 30 vCPU-minutes."]}}